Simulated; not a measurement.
{"material": "Rh2Si", "structure_type": "space group Pnma", "space_group": "Pnma (62)", "method": "Plane-wave PAW DFT, on a perfect, fully ordered crystal. r²SCAN, PBEsol and RPBE each relaxed it at 0 K within its space group, and searched its primitive cell for a lower electronic or magnetic state. Each keeps its own lattice. The main method is r²SCAN, whose lattice and moments any further method takes, with no such search. Spin–orbit coupling is left out unless it's named. Each film or square line is a flawless single crystal at 295 K, with the bulk's bands, and with walls that are assumed to scatter every electron diffusely. Grain boundaries, liners, surface states and confinement are left out, so the narrowest widths only show that model's limit. It's solved in the relaxation-time approximation, in which each state takes the transport time of the nearest patch of the Fermi surface in the bulk's full Boltzmann solution for scattering by phonons. A mean is over 192 evenly spread orientations, as for long grains in series.", "lab_check": "This model passed its lab check on elemental metals' films. With diffuse faces the main method differed from 16 measured rises in resistivity of thin single-crystal films, of 6 elemental metals and nearly all from one laboratory, by 39% on average (12 too low), where our limit for passing is 50%, and gave about half of the one magnet's. It differed from 12 less certain values by a factor of 1.5 on average. An earlier study of this model missed a stricter limit on more films. Lines are unchecked. No compound has a firm check.", "conventional_cell_by_method": {"r²SCAN": {"a_A": 5.4601, "b_A": 3.9227, "c_A": 7.3621}, "PBEsol": {"a_A": 5.3588, "b_A": 3.9233, "c_A": 7.3951}, "RPBE": {"a_A": 5.5297, "b_A": 3.9773, "c_A": 7.4527}}, "primitive_cell_in_r²SCAN": {"vectors_A": [[5.4601, 0.0, 0.0], [0.0, 3.9227, 0.0], [0.0, 0.0, 7.3621]], "fractional_sites": [["Si", 0.7764, 0.25, 0.3936], ["Si", 0.2236, 0.75, 0.6064], ["Si", 0.2764, 0.25, 0.1064], ["Si", 0.7236, 0.75, 0.8936], ["Rh", 0.0265, 0.75, 0.3041], ["Rh", 0.9735, 0.25, 0.6959], ["Rh", 0.5265, 0.75, 0.1959], ["Rh", 0.4735, 0.25, 0.8041], ["Rh", 0.3414, 0.25, 0.43], ["Rh", 0.6586, 0.75, 0.57], ["Rh", 0.8414, 0.25, 0.07], ["Rh", 0.1586, 0.75, 0.93]]}, "largest_difference_from_a_fuller_solution_on_the_Cartesian_axes_at_5_to_20_nm_percent": {"r²SCAN": 0.7, "PBEsol": 0.9, "RPBE": 1.1, "r²SCAN with spin–orbit coupling": 0.8}, "widths_nm": [2, 3, 4, 5, 7, 10, 15, 20, 30, 50], "mean_resistivity_uohm_cm": {"r²SCAN": {"bulk": 55.3, "film": [92.6, 80.5, 74.1, 70.3, 65.8, 62.5, 59.9, 58.7, 57.5, 56.6], "line": [129.0, 105.0, 92.1, 84.5, 75.8, 69.4, 64.5, 62.1, 59.7, 57.9]}, "PBEsol": {"bulk": 45.9, "film": [80.1, 69.1, 63.3, 59.7, 55.6, 52.6, 50.2, 49.1, 48.0, 47.1], "line": [114.0, 91.4, 79.9, 72.9, 64.9, 59.0, 54.4, 52.2, 50.0, 48.3]}, "RPBE": {"bulk": 60.1, "film": [98.1, 85.7, 79.2, 75.3, 70.7, 67.4, 64.8, 63.6, 62.4, 61.5], "line": [135.0, 110.0, 97.4, 89.7, 80.9, 74.4, 69.4, 67.0, 64.6, 62.8]}, "r²SCAN with spin–orbit coupling": {"bulk": 62.6, "film": [102.0, 89.2, 82.5, 78.4, 73.7, 70.1, 67.5, 66.2, 65.0, 64.0], "line": [141.0, 115.0, 101.0, 93.4, 84.3, 77.5, 72.3, 69.8, 67.3, 65.4]}}, "least_and_most_of_the_orientations_tried_in_r²SCAN_uohm_cm": {"film": {"5 nm": [50.6, 82.9], "10 nm": [46.2, 72.8], "20 nm": [44.1, 67.9]}, "line": {"5 nm": [60.1, 99.3], "10 nm": [50.7, 80.8], "20 nm": [46.3, 71.8]}}, "by_top_face_in_r²SCAN_uohm_cm": {"(001), with the current along [010]": {"film": {"5 nm": 78.4, "10 nm": 70.8, "20 nm": 67.0}, "line": {"5 nm": 98.6, "10 nm": 80.2, "20 nm": 71.4}}, "(001), with the current at right angles to [010]": {"film": {"5 nm": 74.5, "10 nm": 67.3, "20 nm": 63.6}, "line": {"5 nm": 91.1, "10 nm": 75.2, "20 nm": 67.4}}, "(100), with the current along [010]": {"film": {"5 nm": 82.9, "10 nm": 72.8, "20 nm": 67.9}, "line": {"5 nm": 98.7, "10 nm": 80.3, "20 nm": 71.5}}, "(100), with the current at right angles to [010]": {"film": {"5 nm": 51.9, "10 nm": 46.8, "20 nm": 44.4}, "line": {"5 nm": 60.1, "10 nm": 50.7, "20 nm": 46.3}}, "(010), with the current along [100]": {"film": {"5 nm": 76.1, "10 nm": 68.0, "20 nm": 64.0}, "line": {"5 nm": 91.1, "10 nm": 75.2, "20 nm": 67.4}}, "(010), with the current at right angles to [100]": {"film": {"5 nm": 50.6, "10 nm": 46.2, "20 nm": 44.1}, "line": {"5 nm": 60.1, "10 nm": 50.7, "20 nm": 46.3}}, "(110), with the current along [1-10]": {"film": {"5 nm": 76.9, "10 nm": 68.7, "20 nm": 64.9}, "line": {"5 nm": 91.5, "10 nm": 75.9, "20 nm": 68.3}}, "(110), with the current at right angles to [1-10]": {"film": {"5 nm": 51.4, "10 nm": 46.6, "20 nm": 44.3}, "line": {"5 nm": 60.6, "10 nm": 51.0, "20 nm": 46.4}}, "(101), with the current along [010]": {"film": {"5 nm": 82.6, "10 nm": 72.6, "20 nm": 67.8}, "line": {"5 nm": 99.3, "10 nm": 80.8, "20 nm": 71.8}}, "(101), with the current at right angles to [010]": {"film": {"5 nm": 62.5, "10 nm": 55.3, "20 nm": 51.8}, "line": {"5 nm": 72.9, "10 nm": 60.4, "20 nm": 54.3}}, "(011), with the current along [100]": {"film": {"5 nm": 77.1, "10 nm": 68.4, "20 nm": 64.1}, "line": {"5 nm": 91.8, "10 nm": 75.7, "20 nm": 67.7}}, "(011), with the current at right angles to [100]": {"film": {"5 nm": 60.4, "10 nm": 53.3, "20 nm": 50.0}, "line": {"5 nm": 71.0, "10 nm": 58.6, "20 nm": 52.6}}, "(111), with the current along [1-10]": {"film": {"5 nm": 77.2, "10 nm": 68.9, "20 nm": 64.9}, "line": {"5 nm": 91.9, "10 nm": 76.1, "20 nm": 68.5}}, "(111), with the current at right angles to [1-10]": {"film": {"5 nm": 57.3, "10 nm": 51.1, "20 nm": 48.1}, "line": {"5 nm": 67.4, "10 nm": 56.0, "20 nm": 50.5}}}, "mean_resistivity_of_a_10_nm_line": {"range_across_methods_as_percent_of_their_mean": 26.0, "over_copper's_in_the_same_functional": {"r²SCAN": 8.54, "PBEsol": 7.35, "RPBE": 8.57, "r²SCAN with spin–orbit coupling": 9.54}}, "mean_resistivity_of_a_5_nm_line": {"range_across_methods_as_percent_of_their_mean": 24.0, "over_copper's_in_the_same_functional": {"r²SCAN": 5.83, "PBEsol": 5.08, "RPBE": 5.81, "r²SCAN with spin–orbit coupling": 6.44}}, "run_times": ["r²SCAN relaxation of the crystal, with a search for lower electronic states, in the DFT code (12 atoms): 166 s on 16 vCPUs (AMD EPYC).", "PBEsol relaxation of the crystal, with a search for lower electronic states, in the DFT code (12 atoms): 95 s on 32 vCPUs (AMD EPYC).", "RPBE relaxation of the crystal, with a search for lower electronic states, in the DFT code (12 atoms): 81 s on 32 vCPUs (AMD EPYC).", "r²SCAN phonons and phonon-limited resistivity, in the DFT code (12 atoms): 3,141 s on 32 vCPUs (AMD EPYC).", "PBEsol phonons and phonon-limited resistivity, in the DFT code (12 atoms): 2,035 s on 32 vCPUs (AMD EPYC).", "RPBE phonons and phonon-limited resistivity, in the DFT code (12 atoms): 2,224 s on 32 vCPUs (AMD EPYC).", "phonons and phonon-limited resistivity in the DFT code, with no result as it passed its time limit: 18,004 s on 32 vCPUs (AMD EPYC).", "r²SCAN with spin–orbit coupling phonons and phonon-limited resistivity, in the DFT code (12 atoms): 941 s on one H200."]}